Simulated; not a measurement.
{"property": "capture of carriers at a defect's level", "host": "β-Ga₂O₃", "formula": "Ga2O3", "space_group": "C2/m", "defect": "Te on a site of O", "symbol": "Te_O", "level": "(+6/+5)", "lies_on": "site 2 of O's 3 kinds (4 Ga at a mean 2.01 Å in the crystal)", "method": "Every value is calculated by DFT, and not measured, in our plane-wave PAW DFT code. Each is under its method's name: the screened hybrid HSE06; DD-r²SCAN, which is r²SCAN with a share of 1/ε∞ = 0.265 of unscreened exact exchange; the middle-range hybrid HISS; or plain r²SCAN, whose gap is too narrow. The cell has 170 sites, on r²SCAN's lattice, with one mean-value k-point and smooth cutoffs centred on 510 eV (HSE06 and HISS) and 540 eV (DD-r²SCAN and r²SCAN). Each charge's start came from a search of many sites, shapes and spins in r²SCAN and HSE06. HSE06 relaxed those starts. To find two states that a downhill path joins, one charge's structure is then given the other charge and relaxed. Each method relaxed both states at those spins, and followed each along the line through the minima, with closed shells kept unpolarised. Lower electronic states were searched for at both minima's structures, and not at the other points. The points take a looser SCF tolerance than the default, which moved a test's energy by under 0.2 meV. Where the carrier leaves its orbital on the defect, the difference of the two curves is extended as a straight line. Levels have Kumagai and Oba's correction (Phys. Rev. B 89, 195205), and count from that method's own band edges. The ions beyond the cell are added, as a second vibration that a point charge displaces, to the relaxation energies, Huang–Rhys factors, light, barriers and cross-sections. Cross-sections follow Alkauskas, Yan and Van de Walle (Phys. Rev. B 90, 075202), on each method's anharmonic curves. All take HSE06's electron–phonon coupling with the bands within 26 meV of the edge, uncorrected for the cell's charge, and a point charge's Sommerfeld factor at HSE06's harmonic mean mass. That analysis is by our own code. There is no spin–orbit coupling, dispersion term, vibrational entropy or narrowing of the gap by vibrations.", "lab_check": {"result": "This kind missed most of the marks that were set before it was compared with measurements. Only its levels passed. The figures are HSE06's, mostly for Si, Ge and GaN, and no gate oxide or silicon nitride was checked.", "levels": "Passed in HSE06 and DD-r²SCAN, and missed in the other two. 55 of 57 were found, and missed by 0.13 eV on average (10% of the gap), and by up to 0.67. DD-r²SCAN's missed by 0.13, HISS's by 0.18 and r²SCAN's by 0.28. Differences within a host missed by 0.14 eV, which is 90% of their mean size, though those over 0.2 eV had the right sign in 93% of pairs. The only three in oxides (Ga₂O₃ and ZnO) were all about 0.4 eV too shallow (34 to 71% of their depth). HSE06's gaps of GaN and AlN are 8% too narrow, and the other hybrids' 5 to 16% too wide. Oxides' gaps may be further off.", "relaxation_energies": "Missed. 20 were too large by 0.17 eV on average (53% of the measured mean), as an offset and not a factor, and the other hybrids' were larger still. In GaN about 0.07 eV of that comes from how the measured ones are defined. Changes within a host were good to 28%, and those over 0.1 eV had the right sign in 96% of pairs. Ten phonon energies were 37% too low, largely as they leave out the ions beyond the cell.", "light": "Missed. All 16 energies were too low, by 0.45 eV on average (17%; DD-r²SCAN's missed by 12% and HISS's by 11%) and by up to 1.3 in ZnO, though changes over 0.2 eV within a host all had the right sign. Ten widths in GaN were within 11% on average, but their order was unreliable.", "cross_sections": "Missed badly. 30 of 44 got a value. The 16 that release under three times their relaxation energy were off by a median factor of 10, and by up to 10⁵. The other 14 were off by a median factor of about 6,000, and by up to 10¹⁰ or more, nearly all too low, as were all 7 at attractive centres.", "barriers": "Missed. The cross-sections' own had a value for only 11, which missed by 0.02 eV on average, or as much as their size. Of the 16 classical barriers on the curves, 8 were under 0.1 eV, and the rest were 0.12 to 2.3 eV. So a high barrier or a small cross-section here doesn't show that the real capture is slow."}, "known_error": "A random sample, of 69 levels of 25 defects, was repeated in HSE06 in a cell about twice as large, at one k-point. In gaps over 2 eV the levels moved by 0.3% of the gap on average, the relaxation energies by 1.5% of their mean and the barriers by 5% of theirs. In narrower gaps those were 1.3%, 7% and 27%, the last mostly in a few cases. Cross-sections typically moved under twofold, but at worst by over 10⁵ (in Ge). By the later, fuller set of those repeats, about one in nine distances between the minima, and one in seven Huang–Rhys factors, moved by 10% or more. Searching 26 crossings in all coordinates changed their barriers by about 20% of their mean, and lowered 5 by over 0.1 eV. In a small cell, VASP's HSE06 repeated 172 sums of the two relaxation energies to 0.3% of their mean in the wider gaps, and to 0.5% in the narrower. In one more it ended in another electronic state, and was 55% higher. A barrier that rests on an extended curve is rough. Searching 47 defects again, with three times the random moves, found a state that was over 0.1 eV lower at 5 of their 154 stable charges (3%), all in oxides.", "definitions": "Q is the mass-weighted distance along the straight line from the higher charge's minimum (x = 0) to the lower's (x = 1). A charge's relaxation energy is its energy at the other's structure above its own minimum. Its phonon energy is from the cell's curvature along Q about that minimum, and its Huang–Rhys factor counts the phonons in its relaxation. A barrier on the curves is the least classical energy at which the two states meet, with the carrier at its band's edge. Tunnelling or a crossing off the line can make a real activation energy far lower, and a repulsive centre's field adds to it. Marcus's is (released − λ)²/4λ, for the mean relaxation energy λ, where the two are within twofold. A capture is inverted if it releases more than the final charge's relaxation energy. Light's energies are vertical ones, between the level and that band's edge. They're given where they lie in the gap and both charges keep the carrier on the defect, and don't show that it glows. A width is at half height, for a Gaussian. It takes one vibration along the line for all those in the cell, and so is narrower than they would give wherever soft and stiff ones both take part. A cross-section is for direct capture by many phonons alone, into one final structure, and is the coefficient over √(3kT/m), with the density-of-states mass. It leaves out capture through excited or hydrogen-like states, other vibrations, Auger capture and light, so a real one can be far larger. The carrier is taken to be in its band, though many oxides trap holes by themselves. A host's atom between the sites, with an empty site beside it, has sometimes just swung aside by about 1 Å, with its bonds whole. A small v is a vacancy.", "notes_with_values_in_HSE06_unless_they_name_another_method": ["In this host HSE06 traps a hole with no defect, about 0.24 eV from its band's edge. So a defect binds one only by as much as its level is deeper than that.", "Some of these results are doubtful; see the notes after them."], "band_gap_eV": {"HSE06": 4.21, "DD-r²SCAN": 5.54, "HISS": 5.39, "r²SCAN": 3.02}, "level_above_valence_band_eV": {"HSE06": 1.91, "DD-r²SCAN": 2.55, "HISS": 2.57, "r²SCAN": 0.96}, "distance_between_the_minima_u½Å": {"HSE06": 4.63, "DD-r²SCAN": 4.9, "HISS": 5.05, "r²SCAN": 4.49}, "longest_move_of_an_atom_Å": {"HSE06": 0.6, "DD-r²SCAN": 0.64, "HISS": 0.64, "r²SCAN": 0.59}, "part_of_each_relaxation_energy_from_ions_beyond_the_cell_eV": 0.3, "states": [{"charge": 6, "net_spin_μB": 0, "structure_in_HSE06": "One Ga lies between the sites, with 5 O at 1.78 to 2.13 Å, 1 Ga at 2.59 Å and 1 Te at 2.92 Å. One Ga lies between the sites, with 5 O at 1.79 to 2.05 Å, 1 Ga at 2.51 Å and 1 Te at 2.84 Å. One Te lies between the sites, with 5 O at 1.93 to 2.24 Å and 5 Ga at 2.84 to 3.05 Å. A 4-fold site of Ga is empty, 3.47 Å from the Ga, 1.49 Å from the Ga and 1.67 Å from the Te. A 4-fold site of O is empty, 4.50 Å from the Ga, 3.33 Å from the Ga and 1.91 Å from the Te. A 4-fold site of Ga is empty, 1.32 Å from the Ga, 3.60 Å from the Ga and 2.01 Å from the Te. Of the host's other atoms, these have drawn apart: Ga–O from 1.94 to 2.74 Å.", "relaxation_energy_eV": {"HSE06": 1.9, "DD-r²SCAN": 2.07, "HISS": 2.16, "r²SCAN": 1.66}, "phonon_energy_meV": {"HSE06": 49, "DD-r²SCAN": 51, "HISS": 51, "r²SCAN": 46}, "Huang_Rhys_factor": {"HSE06": 37.0, "DD-r²SCAN": 39.0, "HISS": 40.0, "r²SCAN": 34.0}}, {"charge": 5, "net_spin_μB": 1, "structure_in_HSE06": "One Ga lies between the sites, with 4 O at 1.79 to 1.96 Å and 1 Te at 3.02 Å. One Ga lies between the sites, with 5 O at 1.80 to 2.06 Å, 1 Ga at 2.50 Å and 1 Te at 2.87 Å. One Te lies between the sites, with 4 O at 1.94 to 2.37 Å and 5 Ga at 2.87 to 3.04 Å. A 4-fold site of Ga is empty, 3.38 Å from the Ga, 1.50 Å from the Ga and 1.61 Å from the Te. A 4-fold site of O is empty, 4.39 Å from the Ga, 3.34 Å from the Ga and 1.68 Å from the Te. A 4-fold site of Ga is empty, 1.21 Å from the Ga, 3.58 Å from the Ga and 2.19 Å from the Te.", "relaxation_is_a_rough_one_from_an_extended_curve_in": "HSE06, DD-r²SCAN, HISS and r²SCAN", "relaxation_energy_eV": {"HSE06": 1.74, "DD-r²SCAN": 1.9, "HISS": 1.95, "r²SCAN": 1.63}, "phonon_energy_meV": {"HSE06": 34, "DD-r²SCAN": 35, "HISS": 35, "r²SCAN": 34}, "Huang_Rhys_factor": {"HSE06": 46.0, "DD-r²SCAN": 49.0, "HISS": 51.0, "r²SCAN": 43.0}}], "electron_capture": {"reaction": "Te_O(+6) + e⁻ → Te_O(+5)", "centre": "attractive", "energy_released_eV": {"HSE06": 2.3, "DD-r²SCAN": 2.99, "HISS": 2.82, "r²SCAN": 2.07}, "barrier_rests_on_an_extended_curve_in": "HSE06, DD-r²SCAN, HISS and r²SCAN", "barrier_on_the_curves_eV": {"DD-r²SCAN": "0.3 to 0.5, by where the extension begins", "HISS": "0.2 to 0.3, by where the extension begins", "r²SCAN": 0.06}, "Marcus's_barrier_eV": {"HSE06": 0.03, "DD-r²SCAN": 0.13, "HISS": 0.07, "r²SCAN": 0.03}, "absorbed_light_that_frees_the_carrier_eV": {"HSE06": 4.2, "DD-r²SCAN": 5.06, "HISS": 4.98}, "direct_multiphonon_cross_section_at_300_K_cm²": {"HSE06": 2.4e-14, "r²SCAN": 5.2e-14}, "in_HSE06": {"coupling_eV_per_u½Å": 0.015, "coupling_taken_at": "Te_O(+5)", "Sommerfeld_factor_at_300_K": 46.0, "coefficient_at_300_K_cm³_per_s": 5.4e-07, "cross_section_cm²": {"150 K": 3.7e-14, "450 K": 2.2e-14}, "its_activation_energy_near_300_K_eV": -0.01}}, "hole_capture": {"reaction": "Te_O(+5) + h⁺ → Te_O(+6)", "centre": "repulsive", "energy_released_eV": {"HSE06": 1.91, "DD-r²SCAN": 2.55, "HISS": 2.57, "r²SCAN": 0.96}, "barrier_on_the_curves_eV": {"HSE06": 0.0, "HISS": 0.07}, "Marcus's_barrier_eV": {"HSE06": 0.0, "DD-r²SCAN": 0.04, "HISS": 0.03, "r²SCAN": 0.07}, "emitted_light_eV": {"DD-r²SCAN": 0.48, "HISS": 0.41}, "no_cross_section": "No usable electron–phonon coupling was obtained."}, "agreement_between_methods": {"the_level_lies": {"in the gap's lower half": "HSE06, DD-r²SCAN, HISS and r²SCAN"}, "the_lower_barrier_on_the_curves_is": {"the hole's": "HSE06", "the electron's": "r²SCAN"}, "the_electron's_capture_is": {"inverted": "HSE06, DD-r²SCAN, HISS and r²SCAN"}, "the_hole's_capture_is": {"inverted": "HSE06, DD-r²SCAN and HISS", "not inverted": "r²SCAN"}, "range_of_λ_among_the_hybrids_as_percent_of_its_mean": 12}, "atoms_in_HSE06": {"orbital_that_takes_the_carrier": "By Löwdin's projections at x = 0.5 and one k-point, which can make like atoms differ, it has 46% on Te1 (mostly p), 11% on O1 (mostly p), 6% on O5 (mostly p) and 5% on O9 (mostly p), and 2% on the half of the atoms that is furthest from the defect.", "bonds_and_near_distances_that_change_most_Å_from_+6_to_+5": ["O1–Te1 1.974 → 2.809", "Ga4–O1 2.744 → 1.987", "Ga1–O11 2.131 → 2.414", "Ga5–Te1 3.250 → 3.441", "Ga3–Te1 3.048 → 2.896", "O1–Ga5 2.095 → 1.955"], "columns": "atom | place at x = 0, in Å from the defect's middle | move to x = 1, in Å | moments at x = 0 and 1, in μB | Bader charges likewise", "nearest_atoms": ["Ga1 | 1.10 -1.99 -0.67 | -0.08 0.05 0.05 | 0.00 0.01 | 1.99 1.97", "Ga2 | 1.22 1.47 -0.78 | 0.00 -0.04 -0.04 | 0.00 0.00 | 1.97 1.97", "Te1 | -1.02 -0.09 -0.01 | -0.08 0.15 0.16 | 0.00 0.47 | 2.44 1.83", "O1 | -0.52 -1.39 -1.41 | 0.21 -0.39 -0.42 | 0.00 0.06 | -1.27 -1.30", "O2 | 1.04 -3.38 0.45 | 0.00 -0.01 -0.01 | 0.00 0.00 | -1.31 -1.31", "O3 | 1.06 2.75 0.47 | 0.01 -0.02 -0.04 | 0.00 0.00 | -1.32 -1.32", "O4 | 1.04 -0.25 0.22 | -0.03 0.01 0.02 | 0.00 0.07 | -1.33 -1.31", "O5 | -0.35 1.17 -1.73 | 0.02 0.01 -0.06 | 0.00 0.08 | -1.31 -1.30", "O6 | -1.40 -1.53 1.23 | -0.03 0.03 0.03 | 0.00 0.07 | -1.28 -1.26", "O7 | 3.11 1.21 -0.53 | 0.00 -0.01 -0.01 | 0.00 0.00 | -1.32 -1.33", "O8 | 3.04 -1.80 -0.53 | -0.06 -0.01 0.00 | 0.00 0.00 | -1.32 -1.33", "O9 | -2.90 -0.33 -0.60 | -0.08 0.05 0.07 | 0.00 0.08 | -1.31 -1.29", "O10 | 1.83 2.59 -2.38 | 0.03 0.00 -0.02 | 0.00 0.00 | -1.34 -1.34", "O11 | 1.70 -3.15 -2.35 | 0.12 -0.11 -0.12 | 0.00 0.00 | -1.33 -1.34", "Ga3 | -3.59 1.34 0.78 | -0.02 0.00 0.02 | 0.00 0.02 | 1.99 1.98", "Ga4 | -0.10 -3.48 -3.13 | -0.01 0.12 0.13 | 0.00 0.01 | 2.02 2.05", "Ga5 | -0.05 -0.26 -3.10 | 0.01 -0.07 0.00 | 0.00 0.00 | 2.06 2.05"]}, "curves_in_HSE06": {"columns": "x | Q in u½Å | the cell's energy in eV above its own minimum, of Te_O(+6) | of Te_O(+5). Brackets mark a point that the curve leaves out, as one charge's electrons are changing their state there or before it, and a dash one that wasn't obtained.", "points": ["-0.47 | -2.16 | 2.674 | (3.909)", "-0.38 | -1.74 | 1.459 | (2.692)", "-0.27 | -1.26 | 0.636 | (1.862)", "-0.19 | -0.89 | 0.276 | (1.490)", "0.00 | 0.00 | 0.000 | (1.122)", "0.17 | 0.77 | 0.121 | (0.953)", "0.33 | 1.54 | 0.384 | 0.701", "0.50 | 2.32 | 0.690 | 0.442", "0.67 | 3.09 | 0.994 | 0.224", "0.83 | 3.86 | 1.288 | 0.066", "1.00 | 4.63 | 1.600 | 0.000", "1.25 | 5.81 | 2.298 | 0.252", "1.38 | 6.37 | 2.858 | 0.648", "1.51 | 7.00 | 3.830 | 1.467", "1.63 | 7.56 | 5.157 | 2.679"]}, "host_crystal": {"primitive_cell_Å": ["0.0000 3.0398 0.0000", "-1.3888 0.0000 5.6410", "6.1283 -1.5199 0.0022"], "supercell_matrix": [[-2, -2, -1], [-4, 1, 0], [1, -1, -2]], "nearest_image_Å": 12.6, "means_over_directions_in_r²SCAN": {"optical_permittivity": 3.78, "static_permittivity": 11.0, "mean_longitudinal_optical_phonon_meV": 80}, "masses_of_one_band_and_valley_in_HSE06": {"electron": {"density_of_states": 0.27, "harmonic_mean": 0.27}, "hole": {"density_of_states": 3.7, "harmonic_mean": 3.6}}}, "notes_on_the_results": {"notes_with_values_in_HSE06_unless_they_name_another_method": ["In Te_O(+6), Te has left its site.", "The search for starts, in HSE06 or r²SCAN, met a state well under its own lowest Te_O(+6), at this charge or another, in which the host had rearranged further or another defect had formed. That state wasn't taken as a start.", "This Te_O(+5) lies 0.14 eV above the lowest that was found at that charge, which lies on site 1 of O's 3 kinds (3 Ga at a mean 1.91 Å in the crystal). The level between the two charges' lowest states, which needs a change of site, is at 1.77 eV from the valence band's edge.", "In Te_O(+5), Te has left its site.", "Te_O(+5) is never the lowest charge (a negative U), by at least 0.35 eV: +6 and +4 are equal at 1.42 eV from the valence band's edge, though their lowest states and its own aren't all on one kind of site.", "The search for starts, in HSE06 or r²SCAN, met a state well under its own lowest Te_O(+5), at this charge or another, in which the host had rearranged further or another defect had formed. That state wasn't taken as a start.", "In HSE06, DD-r²SCAN, HISS and r²SCAN the charge correction of Te_O(+6) is large or fits poorly, so the level is less sure.", "In HSE06, DD-r²SCAN, HISS and r²SCAN the charge correction of Te_O(+5) is large or fits poorly, so the level is less sure.", "In HSE06, DD-r²SCAN and HISS an atom moves by over 0.6 Å, so one straight vibration describes the change only roughly."]}, "run_times": ["HSE06 relaxation and search for lower electronic states in our DFT code, 4 runs (170 atoms): 19 to 28 s each on one H200.", "HSE06 in our DFT code: both charges' relaxations, the points of both curves, and the searches for lower electronic states (170 atoms): 185 s on one H200.", "HSE06 relaxation of the perfect supercell, and band edges in the primitive cell, in our DFT code (170 atoms): 19 s on one H200.", "HSE06 electron–phonon couplings with the band edges in our DFT code (170 atoms): 101 s on one H200.", "DD-r²SCAN in our DFT code: both charges' relaxations, the points of both curves, and the searches for lower electronic states (170 atoms): 230 s on one H200.", "DD-r²SCAN relaxation of the perfect supercell, and band edges in the primitive cell, in our DFT code (170 atoms): 17 s on one H200.", "HISS in our DFT code: both charges' relaxations, the points of both curves, and the searches for lower electronic states (170 atoms): 241 s on one H200.", "HISS relaxation of the perfect supercell, and band edges in the primitive cell, in our DFT code (170 atoms): 51 s on one H200.", "r²SCAN in our DFT code: both charges' relaxations, the points of both curves, and the searches for lower electronic states (170 atoms): 563 s on 32 vCPUs (AMD EPYC).", "r²SCAN relaxation of the perfect supercell, and band edges in the primitive cell, in our DFT code (170 atoms): 20 s on 32 vCPUs (AMD EPYC)."]}